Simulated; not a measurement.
{"formula": "Zr3TaTe8", "space_group": "R-3m", "property": "plasma frequency and Fermi velocity", "method": {"name": "r²SCAN+rVV10", "program": "The DFT code and BoltzTraP2 26.3.1", "known_error": "In our tests on 28 metals, its plasma frequencies missed the measured ones by 13% in the median and were mostly too high, most of all in the magnets Fe and FeSn, at 1.7 and 2.6 times the measured."}, "notes": ["BoltzTraP2 interpolated the bands from 3457 irreducible k-points. The sums over the Fermi surface are at 300 K, without spin–orbit coupling. The plasma frequency is Drude's, unscreened. All electrons are taken to have one mean free path λ, which isn't calculated. Correlations that make electrons heavier are left out."], "structure": {"cell": {"a": 7.801, "c": 20.985}, "sites": [["Zr", "9d", 0.5, 0, 0.5], ["Ta", "3b", 0, 0, 0.5], ["Te", "6c", 0, 0, 0.2532], ["Te", "18h", 0.1621, 0.8379, 0.5848]], "relaxed_in": "r²SCAN+rVV10", "starting_structure": "a calculated one from the Alexandria database"}, "values": {"plasma_frequency_eV": 2.58, "rms_fermi_velocity_1e5_m_per_s": 4.41, "resistivity_times_mean_free_path_1e-16_ohm_m2": 35.1, "lowest_plasma_frequency_eV": 0.96, "highest_plasma_frequency_eV": 3.09, "resistivity_times_mean_free_path_along_best_axis_1e-16_ohm_m2": 24.9, "resistivity_times_mean_free_path_along_worst_axis_1e-16_ohm_m2": 193}, "ground_state": {"method": "r²SCAN+rVV10", "program": "dft", "energy_above_hull_meV_per_atom": 38, "magnetic_order": "none"}, "notes_on_the_results": {"notes": ["The plasma frequency is 3.09 eV in the ab plane and 0.96 along c, with a root mean square of 2.58. On their own k-mesh, these sums have 0.40 states per eV and atom at the Fermi level.", "The resistivity times λ is 24.9 × 10⁻¹⁶ Ω m² in the ab plane and 193 along c, with a harmonic mean of 35.1.", "The remaining notes are on the crystal's structure and ground state.", "The crystal's relaxation began in space group C2/m with 12 atoms in the primitive cell, and ended within 0.03 Å of the higher symmetry of space group R-3m."]}, "run_times": {"this_property": ["r²SCAN+rVV10 single point with band energies, 11 runs (12 atoms, 5×5×5 k-mesh): from 12 s (bands at 58 k-points) to 87 s (bands at 1,233 k-points) on 16 vCPUs, summing to 7.9 min.", "BoltzTraP2, band interpolation and Boltzmann transport, 4 runs (12 atoms, 7 bands): from 2 s (58 irreducible k-points) to 7 s (1,233 irreducible k-points) on 4 vCPUs (Intel Xeon), summing to 16 s.", "BoltzTraP2, band interpolation and Boltzmann transport (12 atoms, 7 bands, 3,457 irreducible k-points): 24 s on 32 vCPUs (AMD EPYC).", "Together these used 2.3 vCPU-hours."]}}